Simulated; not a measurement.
{"formula": "Ca6Zn2O", "space_group": "P2_1/c", "property": "surface energy and work function", "of": {"face": "(1 0 -1)", "termination": "Ca, with Ca at 0.21 Å and Ca at 0.70 Å beneath it as cut"}, "method": {"name": "r²SCAN on a slab", "program": "dft"}, "notes": ["The cut breaks 8.2 Ca–Zn (3.03 to 3.24 Å) and 2.7 Ca–O (2.45 Å) bonds per nm², for the two new faces together.", "The slab is bare and stoichiometric. A learned potential (PET-OMat) chose its cut and starting positions, from which r²SCAN relaxed it."], "caution": "Some of these results are doubtful; see the notes after them.", "values": {"surface_energy_J_per_m2": null, "work_function_eV": null}, "structure": {"cell": {"a": 6.774, "b": 7.314, "c": 11.9, "beta": 123.17}, "sites": [["Ca", "4e", 0.1353, 0.0215, 0.2359], ["Ca", "4e", 0.2205, 0.7083, 0.0482], ["Ca", "4e", 0.3437, 0.1794, 0.0474], ["Zn", "4e", 0.2834, 0.0843, 0.7505], ["O", "2a", 0, 0, 0]], "relaxed_in": "r²SCAN", "starting_structure": "a calculated one from the Alexandria database", "slab": {"atoms": 36, "thickness_A": 13.5, "surface_cell": {"a": 7.31, "b": 9.96, "gamma": 90.0}}}, "ground_state": {"method": "r²SCAN", "program": "dft", "energy_above_hull_meV_per_atom": 64, "magnetic_order": "ferromagnetic", "kind_of_order_is_decided_in_this_method": false}, "notes_on_the_results": {"notes": ["More than 3.5 Å below the face, neighbouring atoms move 0.6 Å against each other as the slab relaxes, so it may no longer be a piece of this crystal. So its figures are unreliable, and none is given as a value.", "The remaining notes are on the crystal's structure and ground state.", "The magnetic order is undecided, since no order with opposed spins was tried. DFT often gives a metal weak moments that the real one lacks, so this one's may not be real."], "on_the_method": {"known_error": "None applies, since it gives no value."}}, "run_times": {"this_property": ["The learned potential PET-OMat, first guess at the structure, which DFT may not use (18 atoms): 18 s on 4 vCPUs (AMD EPYC).", "The learned potential PET-OMat, screening and relaxations of candidate slabs, 3 runs (at most 96 atoms): from 75 s (1 face) to 5.0 min (13 faces) on 16 vCPUs (AMD EPYC), summing to 7.7 min.", "r²SCAN relaxation in a fixed cell, 3 runs (36 atoms, spin-polarised, cell with vacuum): from 8.5 min (20 k-points, 9 steps) to 9.8 min (30 k-points, 4 steps) on 16 vCPUs (AMD EPYC), summing to 28 min.", "r²SCAN single point, 6 runs (spin-polarised): from 3.8 min (18 atoms, 432 k-points) to 15 min (36 atoms, 64 k-points, cell with vacuum) on 16 vCPUs (AMD EPYC), summing to 49 min.", "r²SCAN relaxation in a fixed cell, unfinished (72 atoms, 18 k-points, spin-polarised, cell with vacuum): 9.8 h on 16 vCPUs (AMD EPYC).", "Together these used 179 vCPU-hours.", "These runs were for 4 cuts of its faces together."]}}